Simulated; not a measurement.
{"formula": "AgI", "space_group": "P6_3mc", "property": "the elastic constants, and the bulk, shear and Young's moduli", "method": {"name": "small strains, starting from the crystal as relaxed in LDA", "program": "our DFT code", "run_in": "LDA", "as_run": ["Our DFT code strained the relaxed crystal, in LDA."], "in_general": "The cell is strained slightly along each independent direction, its atoms are relaxed, and the elastic constants are read from the stresses, in the ground state's own method and magnetic order. The moduli are Hill's means for a dense polycrystal at 0 K. They say how a perfect crystal gives at first, and nothing of when it yields or breaks. Our DFT code, VASP or ABINIT gives the forces and stresses, and our own scripts fit the constants to them. Outside our DFT code they also relax the atoms, and they correct VASP's stress for its cutoff."}, "notes": ["Our DFT code strained the relaxed crystal, in LDA."], "values": {"bulk_modulus_in_GPa": 41, "shear_modulus_in_GPa": 7, "Young's_modulus_in_GPa": 20}, "structure": {"cell": {"a": 4.49, "c": 7.331}, "sites": [["Ag", "2b", "1/3", "2/3", 0], ["I", "2b", "1/3", "2/3", 0.3752]], "relaxed_in": "LDA", "starting_structure": "a measured one from the Crystallography Open Database"}, "notes_on_the_results": {"notes": ["Elastic constants in GPa (atoms relaxed under strains of about 1%, x along a and y in the plane of a and b): C₁₁ = 50.8, C₁₂ = 37.1, C₁₃ = 34.1, C₃₃ = 56.9, C₄₄ = 6.0.", "A polycrystal, by Hill's mean: bulk modulus 41.0 GPa, shear modulus 7.1 GPa, Young's modulus 20.2 GPa, Poisson's ratio 0.42."]}, "run_times": {"this_calculation": ["Our DFT code, LDA relaxation in a fixed cell for the elastic constants, 5 runs (4 atoms, 196 k-points): from 6 s to 15 s (both of those: 3 steps) on 4 vCPUs, summing to 50 s."]}}